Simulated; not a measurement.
{"formula": "LiCeSn2Br8", "space_group": "P2/m", "property": "electric field gradients and quadrupole couplings", "method": {"name": "r²SCAN+U (U = 1 eV on Ce)", "program": "dft", "known_error": "In our tests on 74 crystals, none a known magnet or with a U, 83 quadrupole couplings lay typically 10% from the measured ones, but small ones can be far off, and in four salts with nearly degenerate d orbitals Fe's Mössbauer splittings were mostly 1.6 to 3 times too large."}, "notes": ["The gradients are for atoms at rest. Vzz is the tensor's principal value of largest size. A coupling is the size of eQVzz/h, for the isotope's tabulated quadrupole moment Q (Stone, IAEA, INDC(NDS)-0833, 2021). A site's number counts its element's sites in the structure's order.", "Spin–orbit coupling is left out, which can move the gradients at and beside Ce and Sn. In our tests it moved some heavy elements' by next to nothing, and Bi's in Bi₂Se₃ by over half.", "The gradients are those of the magnetic state, whose order, uneven filling of the orbitals or slight distortion can give a site a gradient or an asymmetry that the structure's symmetry forbids. Where it makes a site's atoms differ, the largest is given. An NQR line leaves out the hyperfine field of that order, which would split it.", "The remaining notes are on the crystal's structure and ground state.", "In our tests on UO₂, CeO₂ and CeF₃, the gap in r²SCAN+U was about 1 to 3 eV too narrow (against the measured gaps in Chen and Kaltsoyannis, J. Phys. Chem. C 126, 11426, 2022; Lukens et al., Chemical Science, 2023; and Itoh et al., Journal of Luminescence, 2009).", "r²SCAN+U can choose the wrong magnetic order, or give one to a crystal that really has none."], "caution": "Some of these results are doubtful; see the notes after them.", "values": {"sites": {"Li": {"Vzz_1e21_V_per_m2": 0.085, "asymmetry": 0.08, "isotope": "7Li", "quadrupole_coupling_size_MHz": 0.082, "highest_NQR_line_MHz": 0.041}, "Ce": {"Vzz_1e21_V_per_m2": null}, "Sn": {"Vzz_1e21_V_per_m2": 4.23, "asymmetry": 0.9}, "Br1": {"Vzz_1e21_V_per_m2": -21.8, "asymmetry": 0.23, "Vzz_axis": "at 88° to its shortest bond (to Sn)", "isotope": "79Br", "quadrupole_coupling_size_MHz": 163, "highest_NQR_line_MHz": 82.2}, "Br2": {"Vzz_1e21_V_per_m2": -12.1, "asymmetry": 0.66, "Vzz_axis": "at 80° to its shortest bond (to Ce)", "isotope": "79Br", "quadrupole_coupling_size_MHz": 90.0, "highest_NQR_line_MHz": 48.2}, "Br3": {"Vzz_1e21_V_per_m2": 13.3, "asymmetry": 0.96, "Vzz_axis": "towards a neighbouring Sn", "isotope": "79Br", "quadrupole_coupling_size_MHz": 98.9, "highest_NQR_line_MHz": 56.6}}}, "structure": {"cell": {"a": 6.733, "b": 8.53, "c": 7.152, "beta": 92.26}, "sites": [["Li", "1a", 0, 0, 0], ["Ce", "1b", 0, 0.5, 0], ["Sn", "2l", 0.5, 0.2374, 0.5], ["Br", "2m", 0.2624, 0, 0.6574], ["Br", "2n", 0.2381, 0.5, 0.6699], ["Br", "4o", 0.234, 0.2346, 0.1519]], "relaxed_in": "r²SCAN+U (U = 1 eV on Ce)", "starting_structure": "a calculated one from the Alexandria database"}, "ground_state": {"method": "r²SCAN+U", "program": "dft", "energy_above_hull_meV_per_atom": 46, "magnetic_order": "ferromagnetic", "kind_of_order_is_decided_in_this_method": false}, "notes_on_the_results": {"notes": ["In 10²¹ V/m², Vzz comes out as +5.21 (asymmetry 0.40) at Ce. That isn't given as a value, since the f shell may be partly filled, and this calculation can't be relied on for which of its orbitals are filled.", "By Löwdin's projections, Br1's p orbital along the axis of Vzz holds 1.94 electrons, and the two across it 1.72 each on average; Br2's p orbital along the axis of Vzz holds 1.89 electrons, and the two across it 1.75 each on average; Br3's p orbital along the axis of Vzz holds 1.72 electrons, and the two across it 1.87 each on average. These counts move charge from anions to cations, so they compare only between sites with like neighbours, and to about 0.03 electron. In our tests such counts followed large changes of a gradient, but not always those of about 10%.", "Where the asymmetry is near 1, Vzz's sign and axis say little.", "The remaining notes are on the crystal's structure and ground state.", "The magnetic order is undecided, since the lowest states are too close to rank with confidence.", "The electrons with a U may settle in several states, and this is the lowest that a search found in this cell."]}, "run_times": {"this_property": ["r²SCAN+U single point with electric field gradients (12 atoms, 96 k-points, spin-polarised): 39 s on 16 vCPUs (Intel Xeon).", "r²SCAN+U single point (12 atoms, 96 k-points, spin-polarised): 40 s on 16 vCPUs (Intel Xeon).", "Together these used 21 vCPU-minutes."]}}